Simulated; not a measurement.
{"property": "core-level binding energies and their shifts (XPS)", "surface": "bare NiSi(010), in the setting Pnma, whose b is the shortest axis", "species": "C4F6 (hexafluorobutadiene), adsorbed whole. 2 of its C are each bonded to 1 Si of the surface.", "structure_from": "r²SCAN+rVV10 in our DFT code relaxed it, after a search with a learned potential. It's the lowest structure found in which the adsorbate stays whole, but the search also met a lower product of a reaction. In that functional it lies at -2.75 eV from the clean slab and the free adsorbate.", "series": ["Core levels after adsorption of the fluorocarbons on bare NiSi(010), in the setting Pnma, whose b is the shortest axis, changing the carbon frame", "Core levels after adsorption of C4F6 on bare silicides and aluminides, changing the compound"], "slab": "The slab was cut from the bulk crystal, with 5 atomic layers. The lowest 2 are held at the bulk's places. Here its cell has 40 Ni, 40 Si, 6 F and 4 C in all, on 1.13 nm², which makes 0.89 of the added species per nm². This five-layer slab takes a (1×2) distortion of up to 0.5 Å, which is calculated and not a measured one, and an adsorbate can change it. The clean face is metastable, as a rearranged form of a slab of 80 atoms lies about 0.1 eV lower in r²SCAN+rVV10.", "definition": "A binding energy is the energy that takes one electron out of that atom's core shell, with the other electrons relaxed and the nuclei held, as in the main line of an X-ray photoelectron spectrum (XPS). It counts from the Fermi level. For a shift from a gas, the clean face's work function is added. A shift is this line less the other, so that a positive one is a higher binding energy. Its initial-state part is the change in the depth of the shell's Kohn–Sham level without a hole, and its final-state part is the rest, which is negative where the hole is better screened. Satellites, multiplets and vibrations are left out.", "method": "Plane-wave PAW DFT in VASP 6.6.1, in r²SCAN, RPBE and PBEsol, all on that one structure, with a cutoff of 450 eV, real-space projectors, Gaussian smearing of 0.15 eV, a shifted 3×3 mesh, and the Coulomb kernel cut off across the vacuum. The PAW files are Ni, Si_GW, F and C. Each energy is the difference of two self-consistent total energies, with and without the hole (ΔSCF). The hole is spherical and has no spin, and the rest of the core is frozen. The runs have no spin. The electron goes to the Fermi level. Our own classical correction, for a charge and its mirror image with the calculated dipole, takes out the repulsion of the hole's periodic images. Charges are Bader's, from critic2, and count the hole's own. They're only a rough guide to a shift, since a hole makes its atom's basin swell, and the border between two atoms of one element moves easily. So a species' gain of Bader electrons overstates what the hole draws from the slab, most of all where its atom is bonded to the surface. A bond here is a distance within about 0.4 Å of the sum of two covalent radii.", "scale": "The calculation gives only differences, so each functional is made to match one measured line of each element, which no shift depends on: C 1s at 290.84 eV in CH4 gas (as given by Wang and Chong, 2025); F 1s at 694.31 eV in HF gas (as given by Beach, 1985); Si 2p3/2 at 107.1 eV in SiH4 gas (our estimate from the 107.3 eV that Ozaki et al., 2016 give for Si 2p, which we take for the doublet's centre); Ni 2p3/2 at 852.8 eV from the Fermi level in NiAl (as given by Hsu et al., 1988).", "known_errors": "Our lab check was on faces of metals, clean and with atoms or small molecules. r²SCAN missed 19 measured shifts of the substrate's own top atoms by 0.07 eV on average, or 20% of their mean size (RPBE by 0.06 eV and PBEsol by 0.06 eV), and by 0.1 at most, and had the right sign in 15 of the 15 of 0.2 eV or more. It missed 34 binding energies by 0.20 eV on average, or 0.05% (RPBE by 0.26 eV and PBEsol by 0.27 eV), and by 0.7 at most. In a change of those from one species or surface to another it missed by 0.29 eV, or 23% of the changes' mean size. That met our own marks. It had no case like this one, with such a species on this sort of substrate, so these values' errors may be larger. The scale of Ni is set in a metallic crystal, and carries over to other materials less well. On such scales r²SCAN's binding energies of gases were off from measurements by -0.1 to +0.1 eV for Sn, -1.2 to -0.3 eV for Ti, -1.1 to -0.3 eV for Cr, +0.3 to +0.4 eV for Fe and +0.2 to +0.9 eV for Co (at most 0.3%), and no other element was tested. A distance between such a line and another element's has that error too, and shifts between like compounds should be surer. On the molecules by which we chose the PAW files, r²SCAN's shifts differed on average from those of all-electron PySCF, whose whole core relaxes, by 0.05 eV for C (1%; 10 molecules; 0.03 eV in the final-state part alone), 0.03 eV for F (3%; 8 molecules; 0.01 eV in the final-state part alone), 0.18 eV for Si (7%; 6 molecules; 0.11 eV in the final-state part alone) and 0.08 eV for Ni (8%; 3 molecules; 0.23 eV in the final-state part alone). In tests on Al, Cu or Ru, a line moved by 0.02 eV on average and 0.07 at most with the holes twice as far apart, at the same coverage (6 holes, in PBEsol); by 0.01 eV on average and 0.02 at most with a finer k-mesh (6 holes, in PBEsol); by 0.04 eV on average and 0.14 at most with a cutoff of 600 eV and exact projectors (6 holes, in r²SCAN). At the top of a tall species the holes' distance moved one by 0.11 eV. No thicker slab of a metal was tested. No shift of a surface species from a free molecule was checked against measurements, and such a one also has the error of the face's vacuum level. The lines are for this coverage, and include the field of the species in the other cells. In three PBEsol tests outside metals, a quarter of the coverage moved a line by 0.14 to 0.37 eV, or 14 to 27% of the species' change to the vacuum level. A line also depends on its structure: bonds 0.02 Å shorter moved one molecule's Hf 4f by 0.22 eV.", "substrate": {"about": "Its own lines are of a hole in a supercell of 96 atoms of the bulk crystal, at the slab's calculated lattice. The scales' crystals have lattices of their own, so even a pure metal's line can differ a little from the one that sets its scale.", "binding_energy_eV": {"Ni 2p3/2": {"r²SCAN": 853.74, "RPBE": 853.68, "PBEsol": 853.66}, "Si 2p3/2": {"r²SCAN": 99.57, "RPBE": 99.68, "PBEsol": 99.77}}, "clean_face's_work_function_eV": {"r²SCAN": 4.72, "RPBE": 4.54, "PBEsol": 4.73}, "work_function_with_the_species_in_r²SCAN_eV": 5.33}, "lines": [{"line": "C 1s", "atom": "C1", "which_is": "C in C4F6, bonded to 2 F and C, and to Si of the surface", "atoms_like_it_with_itself": 2, "bond_lengths_ang": {"F": [1.38, 1.38], "C": [1.51], "surface Si": [1.98]}, "height_over_the_clean_face's_outermost_heavy_atom_ang": 2.0, "binding_energy_eV": {"r²SCAN": 288.33, "RPBE": 288.16, "PBEsol": 288.27}, "shifts": [{"from": "free C4F6's C bonded to 2 F and C", "eV": {"r²SCAN": -3.04, "RPBE": -3.01, "PBEsol": -2.96}, "initial-state_part_in_r²SCAN_eV": -0.7, "final-state_part_in_r²SCAN_eV": -2.34}], "in_r²SCAN": {"bader_charge_without_and_with_the_hole_e": [0.65, 0.01], "species'_gain_of_bader_electrons_with_the_hole": 0.52, "correction_for_the_hole's_images_already_included_eV": -0.03}}, {"line": "F 1s", "atom": "F2", "which_is": "F in C4F6, bonded to C", "atoms_like_it_with_itself": 6, "bond_lengths_ang": {"C": [1.38]}, "height_over_the_clean_face's_outermost_heavy_atom_ang": 2.0, "binding_energy_eV": {"r²SCAN": 686.17, "RPBE": 686.1, "PBEsol": 686.17}, "shifts": [{"from": "free C4F6's F bonded to C (the mean of 6 such atoms, at 694.42 eV in r²SCAN, which lie from 693.71 to 694.79)", "eV": {"r²SCAN": -3.53, "RPBE": -3.58, "PBEsol": -3.5}, "initial-state_part_in_r²SCAN_eV": -1.05, "final-state_part_in_r²SCAN_eV": -2.48}], "in_r²SCAN": {"bader_charge_without_and_with_the_hole_e": [-0.67, 0.03], "species'_gain_of_bader_electrons_with_the_hole": 0.42, "range_of_the_like_atoms'_initial-state_shifts_from_this_one_eV": [-0.27, 0.42], "correction_for_the_hole's_images_already_included_eV": -0.04}}, {"line": "C 1s", "atom": "C3", "which_is": "C in C4F6, bonded to 2 C and F", "atoms_like_it_with_itself": 2, "bond_lengths_ang": {"C": [1.34, 1.51], "F": [1.34]}, "height_over_the_clean_face's_outermost_heavy_atom_ang": 2.5, "binding_energy_eV": {"r²SCAN": 286.5, "RPBE": 286.36, "PBEsol": 286.49}, "shifts": [{"from": "free C4F6's C bonded to 2 C and F", "eV": {"r²SCAN": -2.94, "RPBE": -2.96, "PBEsol": -2.88}, "initial-state_part_in_r²SCAN_eV": -0.24, "final-state_part_in_r²SCAN_eV": -2.7}], "in_r²SCAN": {"bader_charge_without_and_with_the_hole_e": [-0.49], "species'_gain_of_bader_electrons_with_the_hole": 0.64, "correction_for_the_hole's_images_already_included_eV": -0.03}}, {"line": "Si 2p3/2", "atom": "Si4", "which_is": "surface Si bonded to 4 Ni and Si, and to C of the species", "atoms_like_it_with_itself": 2, "bond_lengths_ang": {"Ni": [2.27, 2.36, 2.4, 2.43], "Si": [2.47], "species C": [1.97]}, "height_over_the_clean_face's_outermost_heavy_atom_ang": 0.1, "binding_energy_eV": {"r²SCAN": 99.28, "RPBE": 99.37, "PBEsol": 99.47}, "shifts": [{"from": "the substrate's own line", "eV": {"r²SCAN": -0.28, "RPBE": -0.31, "PBEsol": -0.29}, "initial-state_part_in_r²SCAN_eV": -0.38, "final-state_part_in_r²SCAN_eV": 0.1}], "in_r²SCAN": {"bader_charge_without_and_with_the_hole_e": [0.83, -0.06], "correction_for_the_hole's_images_already_included_eV": 0.0}}], "agreement_of_the_functionals": {"shifts_whose_sign_they_agree_on": 4, "shifts_whose_sign_they_disagree_on": 0, "their_mean_span": "0.07 eV, or 3% of the shifts' mean size"}, "clean_face's_top_atoms'_binding_energies_in_r²SCAN_eV": ["Si bonded to 4 Ni and Si, 0.0 Å deep: 98.99", "Si bonded to 5 Ni, 0.0 Å deep: 99.49", "Si bonded to 6 Ni and Si, 1.7 Å deep: 99.35"], "structure": {"about": "In Å, with z along the outward normal. The atoms with lines are numbered, and the rest of the species and the slab's nearest atoms follow.", "cell_ang": [[10.179, 0.0, 0.0], [0.0, 11.095, 0.0], [0.0, 0.0, 20.0]], "atoms": ["C1 0.00 0.00 0.00", "F2 1.37 0.13 0.06", "C3 -0.31 -1.37 0.54", "Si4 -3.11 -2.17 -1.85", "F -2.88 -0.18 0.09", "C -2.79 -1.55 -0.01", "F -3.81 -2.05 0.77", "C -1.49 -2.01 0.56", "F -1.54 -3.25 1.04", "F 0.74 -2.02 1.05", "F -0.50 0.96 0.85", "Si -0.54 0.47 -1.85", "Ni -4.79 -3.70 -1.96", "Ni -4.66 -1.14 -3.30", "Ni -2.11 -0.56 -3.33", "Ni -2.24 -4.43 -2.09", "Si -1.25 -2.76 -3.37", "Ni -2.25 1.97 -1.96", "Ni -7.35 1.93 -1.98", "Si -3.81 -4.64 -3.68", "Si 1.99 -2.28 -2.06", "Si -3.06 -1.66 -5.15", "Ni -9.87 2.73 -2.09", "Ni 0.27 -3.68 -1.99", "Si -5.64 0.52 -1.98", "Si -6.23 -2.79 -3.41", "Si -8.87 1.05 -3.37", "Ni 0.41 -1.16 -3.36"]}, "run_times": ["the ground state of a slab in VASP, in PBEsol and then RPBE and then r²SCAN (90 atoms): 1,404 s on 16 vCPUs (Intel Xeon).", "a core hole of a slab in VASP, in PBEsol and then RPBE and then r²SCAN, 4 runs (90 atoms): 1,159 to 2,473 s each on 16 vCPUs (AMD EPYC)."]}